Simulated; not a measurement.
{"formula": "Cs3Cu2MnCl9", "space_group": "P-3m1", "property": "relaxed structure and formation energy", "method": {"name": "r²SCAN+U+rVV10 (U = 3 eV on Cu and 1.7 eV on Mn)", "program": "dft", "known_error": "On oxides, oxysalts and halides of mono- and divalent Cu in our tests, each left out of the fit of its elements' energies, it missed measured formation enthalpies by 0.02 eV per atom on average. Its competing phases and elements may have used any of our builds. Put on one zero, their energies agreed within 0.13 meV per atom in nine of ten, but about one magnetic run in fifty ended in another state."}, "notes": ["A learned potential took the relaxation's first steps, and DFT finished it. No distortion of lower symmetry was looked for, except any that an order of spins or orbitals brings, so the crystal may be unstable against one.", "The hull is built from a list of measured and predicted phases of these elements, in the same method. Most of those were relaxed by a learned potential and then loosely by DFT, which in a few left the potential's cell as it was.", "The energies of the metals with a U, and of O₂, F₂ and Cl₂, each have a shift that is fitted to measured formation enthalpies.", "The states at the Fermi level are averaged over about 0.1 eV.", "A label such as Cs1 counts that element's sites, in the structure's order.", "The formation energy is relative to bcc Cs, Cu's fitted energy, Mn's fitted energy and Cl₂'s fitted energy.", "Our list of phases has no other structure of this formula, so none was compared.", "r²SCAN+U+rVV10 can choose the wrong magnetic order, or give one to a crystal that really has none."], "caution": "Some of these results are doubtful; see the notes after them.", "values": {"formation_energy_eV_per_atom": -1.571, "energy_above_hull_meV_per_atom": 41, "band_gap_eV": 0.0, "states_at_fermi_level_per_eV_per_atom": 0.16, "unenhanced_sommerfeld_coefficient_mJ_per_K2_per_mol_of_atoms": 0.38, "density_g_per_cm3": 4.1, "volume_Å3_per_atom": 24.3, "magnetic_order": "ferrimagnetic", "kind_of_order_is_decided_in_this_method": true, "net_moment_μB_per_formula_unit": 3.0, "dimensions_of_bonding": 3, "is_polar": false, "nearest_neighbours_Å": {"Cu–Cl": 2.44, "Mn–Cl": 2.48, "Cs–Cl": 3.48}, "neighbours": {"Cs1": "12 Cl (6 at 3.50 and 6 at 3.51 Å) [CsCl₁₂ cuboctahedron]", "Cs2": "12 Cl (3 at 3.48, 6 at 3.50 and 3 at 3.52 Å) [CsCl₁₂ cuboctahedron]", "Cu": "6 Cl (3 at 2.44 and 3 at 2.51 Å) [CuCl₆ octahedron]", "Mn": "6 Cl at 2.48 Å [MnCl₆ octahedron]", "Cl1": "2 Cu at 2.44 Å (180° apart) and 4 Cs (2 at 3.48 and 2 at 3.50 Å)", "Cl2": "1 Mn at 2.48 Å, 1 Cu at 2.51 Å (Mn–Cl–Cu 179°) and 4 Cs (2 at 3.50, 1 at 3.51 and 1 at 3.52 Å)"}, "lowest_mixture_of_other_formulas": [{"formula": "CsCuCl3", "space_group": "P6_122", "share_of_atoms": 0.667, "formation_energy_eV_per_atom": -1.427, "structure_is_from": "the Materials Project"}, {"formula": "CsMnCl3", "space_group": "R-3m", "share_of_atoms": 0.333, "formation_energy_eV_per_atom": -1.982, "structure_is_from": "the Materials Project"}], "energy_above_that_mixture_meV_per_atom": 41}, "structure": {"cell": {"a": 7.004, "c": 8.58}, "sites": [["Cs", "1a", 0, 0, 0], ["Cs", "2d", "1/3", "2/3", 0.3306], ["Cu", "2d", "1/3", "2/3", 0.8409], ["Mn", "1b", 0, 0, 0.5], ["Cl", "3e", 0.5, 0, 0], ["Cl", "6i", 0.1674, 0.8326, 0.6669]], "relaxed_in": "r²SCAN+U+rVV10 (U = 3 eV on Cu and 1.7 eV on Mn)", "before_relaxation": {"source": "a calculated one from the Alexandria database", "space_group": "P-3m1", "cell": {"a": 7.579, "c": 9.212}, "sites": [["Cs", "1a", 0, 0, 0], ["Cs", "2d", "1/3", "2/3", 0.3643], ["Cu", "2d", "1/3", "2/3", 0.9598], ["Mn", "1b", 0, 0, 0.5], ["Cl", "3e", 0.5, 0, 0], ["Cl", "6i", 0.1447, 0.8553, 0.647]]}}, "notes_on_the_results": {"notes": ["The crystal's relaxation moved far from the starting structure.", "Through its 6 Cl, Cu shares corners with 3 Cu (Cu–Cl–Cu 180°) and 3 Mn. Through its 6 Cl, Mn shares corners with 6 Cu. That count leaves out Cs.", "Occupations of the d shells' natural orbitals, out of 1 for each spin, with U = 3 eV on Cu and 1.7 eV on Mn: Cu, majority 1.00 × 3, 0.99 × 2 and minority 1.00 × 3, 0.80 × 2; Mn, majority 1.00 × 3, 0.92 × 2 and minority 0.13 × 2, 0.04 × 3.", "The electrons with a U may settle in several states, and this is the lowest that a search found in this cell.", "Its Fermi level lies about 1.0 eV below a gap of about 2.3 eV, with 2 holes between them for every 15 atoms.", "The crystal comes out as a metal with its U, which suits insulators: a U favours moments, and an order of charges or orbitals that would open a gap can be missed."]}, "run_times": {"relaxation_and_ground_state": ["The learned potential PET-OMat, first guess at the structure, which DFT may not use (15 atoms): 9 s on 4 vCPUs (Intel Xeon).", "r²SCAN+U+rVV10 single point, 15 runs (15 atoms, spin-polarised): from 18 s (36 k-points, light settings) to 49 s (18 k-points) on 4 vCPUs (Intel Xeon), summing to 8.6 min.", "r²SCAN+U+rVV10 single point, 18 runs (spin-polarised): from 10 s (15 atoms, 4×4×4 k-mesh, light settings) to 94 s (60 atoms, 96 k-points) on 16 vCPUs, summing to 7.9 min.", "r²SCAN+U+rVV10 search for the lowest filling of the orbitals, 2 runs (15 atoms, 9 k-points, spin-polarised, light settings): 46 s to 2.2 min each on 4 vCPUs (Intel Xeon).", "r²SCAN+U+rVV10 relaxation, 2 runs (15 atoms, spin-polarised): 23 s (100 k-points, 11 steps) and 32 s (135 k-points, 3 steps) on 16 vCPUs.", "r²SCAN+U+rVV10 single point with band energies, 2 runs (15 atoms, 384 k-points, spin-polarised): 44 s (bands at 23 k-points) and 55 s (bands at 104 k-points) on 16 vCPUs (Intel Xeon).", "Together these used 3.6 vCPU-hours."]}}